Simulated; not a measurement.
{"material": "amorphous SiO₂/largely crystalline HfO₂ with an oxide layer of 75% Ge and 25% Th", "family": "dipole layers between amorphous silica and largely crystalline hafnia", "design": {"dopant": "Ge", "codopant": "Th", "share": 25}, "added_cations_1e14_per_cm2": {"Ge": 5.44, "Th": 1.81}, "method": "Learned potentials made this structure. NEP89 quenched the two films, and PET-MAD relaxed them, and then, with every mass set to 25 u, melted the middle of the stack at 5000 K, held it at 3200 K for 4.5 ps, cooled it to 1400 K in 9 ps and then to 100 K, and relaxed it. r²SCAN at 500 eV (PAW, Γ point, dipole correction) then relaxed it for up to 12 steps, towards 0.12 eV/Å. Atoms tagged 0 stayed where the potentials put them, and those tagged 2 moved as one body. The undoped stacks' and crystalline oxides' values were calculated beforehand in the DFT code, with the same PAW files. A threshold shift is the vacuum step of a blank, which is the same stack with a layer of HfO₂, less this stack's.", "check_against_measurements": "This method missed its check: for six elements, differences between mean shifts were 0.32 V off, where 0.25 was allowed and predicting no change gives 0.44. That supports a large change's direction, and not its size. The other quantities are unchecked. No measured shift was compared for Ge. No measured shift was compared for Th.", "limits": "There is no silicon channel, gate metal or fixed charge, and the layer was put at the interface by hand. The potentials have no explicit long-range electrostatics. PET-MAD's energies favour large dipoles more than r²SCAN's do, so it probably exaggerates differences between layers. The slab's free faces can set its gap. The melt's height is fixed by an assumed volume for each oxide, which the added thickness mostly repeats.", "note": "This is one small glass. Its step scatters from glass to glass by 0.6 to 1.2 V, depending on the layer, so only the mean of many is a prediction. A state's shares are as the DFT code divides it among the atoms, and another division would give other shares.", "zero_of_the_shifts": "The blank only adds HfO₂ to HfO₂, which should shift nothing, yet its vacuum step lies 0.26 ± 0.05 V from that of the stack with no layer, for an unknown cause. So the zero of these shifts is unsure by about that much, and those from the blank were mostly more negative than the measured ones. This layer's mean shift is negative from the blank and positive from the stack with no layer, so the calculation doesn't show which way it moves a threshold.", "threshold_shift_of_all_cells_V": {"mean": -0.106, "standard_error": 0.07, "cells": 124, "mean_from_the_stack_with_no_layer": 0.166}, "r2SCAN": {"vacuum_step_hafnia_less_silica_eV": -1.625, "slab_gap_eV": 3.985, "highest_filled_state_shares": {"Si": 0.01, "O": 0.95, "Hf": 0.01, "Ge": 0.01, "Th": 0.02}, "lowest_empty_state_shares": {"Si": 0.01, "O": 0.51, "Hf": 0.23, "Ge": 0.24, "Th": 0.02}, "threshold_shift_V": 0.22, "largest_force_left_eV_per_angstrom": 0.764, "dopants": {"Ge": {"effective_coordination_number": 4.27, "oxygen_bond_angstrom": 1.792, "share_of_its_oxygens_on_Si": 0.14, "share_of_its_oxygens_on_Hf": 0.52}, "Th": {"effective_coordination_number": 4.5, "oxygen_bond_angstrom": 2.282, "share_of_its_oxygens_on_Si": 0.6, "share_of_its_oxygens_on_Hf": 0.4}}, "Si_O_Si_bridges": 43, "oxygens_on_one_Si": 10, "O_O_bonds": 0}, "structure_from_the_learned_potentials": {"cell_angstrom": [10.5, 10.5, 29.0], "elements": "Si O Si O O Si Si O Si O O O O Si O Si O O O O Si O Si O O Si Si Si O O O O Si O O Si O O O Si O O O Si O Si O O O O O O O Si Si O O O O O O O Si Si Si O Si O O Si O O O Hf O O O Hf Hf O Hf O O O O O O O O O O Hf O O O Hf O O O Hf O O O O O Hf O O O Hf O Hf O Hf Hf O Hf O O O O O Hf Hf O Hf Hf O O O Hf O Hf Hf O O Hf O O O Hf O Hf Hf O O O Ge Ge Ge Ge O O O O O Th O Ge O Ge O O O Th O O O", "tags": "000011000110111111111010000111101010110101001101010011001110000000001100122111212212122122211111112122112221221221221211122211112212211221222111111111111111111111111111", "positions_angstrom": [[4.75, 7.036, 8.656], [2.42, 5.132, 5.91], [0.911, 1.338, 6.175], [9.968, 1.146, 5.406], [7.878, 9.111, 10.261], [7.551, 5.786, 9.33], [4.015, 5.354, 6.288], [6.361, 6.863, 8.866], [9.177, 10.267, 5.839], [10.348, 8.551, 9.711], [5.05, 1.4, 11.876], [8.077, 5.046, 8.009], [8.858, 0.599, 16.732], [4.052, 0.711, 10.838], [7.592, 4.595, 10.498], [9.095, 8.09, 10.594], [2.257, 4.844, 10.724], [1.004, 6.196, 8.925], [4.411, 1.073, 9.31], [2.267, 8.512, 9.525], [1.218, 4.691, 9.459], [4.184, 5.686, 7.897], [3.321, 8.326, 10.726], [8.884, 2.545, 8.121], [4.571, 6.675, 5.5], [6.017, 2.934, 6.263], [1.333, 4.062, 6.504], [8.114, 0.181, 10.493], [3.422, 4.725, 13.182], [5.75, 3.625, 13.698], [4.254, 9.609, 10.906], [9.097, 10.41, 7.479], [8.632, 0.133, 15.22], [2.568, 8.235, 5.519], [2.538, 1.107, 11.31], [8.727, 3.839, 7.148], [0.342, 0.9, 12.743], [6.973, 1.063, 9.799], [7.56, 3.459, 6.058], [2.027, 4.732, 12.369], [10.188, 4.301, 6.51], [8.991, 2.65, 11.785], [1.618, 2.688, 5.669], [0.97, 7.788, 8.872], [2.716, 8.08, 12.231], [9.275, 1.385, 12.719], [4.386, 8.223, 7.596], [1.012, 5.752, 13.139], [6.209, 0.022, 7.515], [9.544, 0.715, 9.893], [0.701, 8.116, 7.337], [10.209, 9.089, 5.319], [10.282, 4.265, 10.197], [1.768, 1.703, 12.613], [6.171, 10.5, 5.885], [0.667, 1.459, 7.775], [8.704, 6.686, 9.967], [1.37, 3.244, 12.436], [4.221, 7.109, 10.174], [5.818, 1.536, 5.424], [7.659, 10.104, 5.309], [1.819, 3.884, 8.025], [4.148, 8.184, 5.973], [5.887, 1.155, 8.625], [1.2, 8.951, 6.033], [4.926, 4.071, 5.87], [9.696, 1.158, 8.365], [5.078, 9.391, 5.384], [9.028, 4.907, 12.779], [8.997, 4.199, 11.297], [1.77, 10.483, 6.045], [5.759, 2.565, 7.834], [1.89, 0.708, 17.088], [4.302, 2.496, 23.267], [0.301, 9.5, 21.678], [7.91, 7.7, 16.288], [2.668, 1.576, 13.99], [0.055, 9.551, 19.42], [6.968, 7.746, 22.164], [3.178, 3.759, 16.157], [4.304, 5.995, 23.266], [3.158, 0.747, 23.688], [6.713, 0.715, 20.102], [5.601, 7.745, 23.636], [2.536, 7.951, 14.825], [0.304, 5.998, 21.678], [5.552, 9.499, 21.68], [1.17, 3.106, 17.768], [0.349, 4.246, 23.633], [8.078, 2.496, 21.875], [8.08, 5.996, 21.873], [0.403, 2.536, 19.493], [1.218, 7.754, 19.933], [9.511, 4.027, 19.385], [3.725, 2.34, 18.301], [1.891, 2.323, 15.875], [6.519, 7.752, 20.056], [1.609, 0.711, 19.805], [8.408, 4.246, 23.686], [5.365, 6.042, 19.582], [5.549, 2.497, 21.68], [3.16, 7.747, 23.688], [8.745, 9.197, 19.061], [6.769, 4.364, 19.996], [0.298, 2.495, 21.675], [9.553, 2.495, 23.263], [3.157, 4.247, 23.691], [1.475, 5.898, 18.056], [5.599, 4.245, 23.636], [9.556, 9.495, 23.266], [3.975, 7.656, 19.869], [9.553, 5.995, 23.263], [0.352, 0.747, 23.635], [2.657, 7.595, 18.314], [1.717, 4.246, 22.162], [2.83, 9.497, 21.876], [0.212, 5.776, 19.573], [5.552, 5.996, 21.679], [5.046, 6.877, 13.333], [3.473, 9.46, 18.209], [9.231, 6.276, 18.284], [8.41, 0.748, 23.69], [4.304, 9.497, 23.265], [6.967, 0.746, 22.165], [7.0, 10.298, 15.086], [5.221, 9.332, 19.635], [9.749, 4.739, 14.649], [9.634, 1.007, 19.414], [2.827, 2.497, 21.877], [2.831, 5.995, 21.876], [5.398, 2.483, 19.573], [5.6, 0.748, 23.637], [1.716, 0.746, 22.161], [7.935, 4.335, 18.11], [1.548, 4.244, 20.057], [8.079, 9.497, 21.882], [1.718, 7.746, 22.162], [3.961, 6.143, 17.898], [8.41, 7.744, 23.69], [0.351, 7.748, 23.634], [6.966, 4.246, 22.162], [0.388, 3.244, 15.012], [2.911, 4.304, 18.062], [7.912, 0.484, 18.461], [9.569, 8.007, 12.122], [4.708, 0.763, 16.11], [5.722, 5.474, 15.47], [6.381, 6.79, 16.375], [3.882, 8.155, 13.733], [5.646, 9.806, 16.169], [4.985, 5.173, 13.869], [8.746, 1.478, 14.254], [8.252, 0.289, 12.098], [6.576, 5.886, 17.897], [8.514, 4.457, 16.205], [10.241, 6.597, 15.477], [5.225, 1.487, 14.0], [4.294, 4.275, 19.626], [9.549, 7.39, 16.934], [6.255, 9.841, 17.873], [2.983, 0.7, 18.488], [4.268, 0.656, 19.842], [9.653, 9.472, 14.772], [4.682, 9.672, 13.937], [0.562, 8.015, 13.71], [6.988, 2.492, 18.184], [0.348, 8.459, 17.582], [5.2, 8.095, 16.172]]}, "structure_after_r2SCAN": {"cell_angstrom": [10.5, 10.5, 29.0], "elements": "Si O Si O O Si Si O Si O O O O Si O Si O O O O Si O Si O O Si Si Si O O O O Si O O Si O O O Si O O O Si O Si O O O O O O O Si Si O O O O O O O Si Si Si O Si O O Si O O O Hf O O O Hf Hf O Hf O O O O O O O O O O Hf O O O Hf O O O Hf O O O O O Hf O O O Hf O Hf O Hf Hf O Hf O O O O O Hf Hf O Hf Hf O O O Hf O Hf Hf O O Hf O O O Hf O Hf Hf O O O Ge Ge Ge Ge O O O O O Th O Ge O Ge O O O Th O O O", "tags": "000011000110111111111010000111101010110101001101010011001110000000001100122111212212122122211111112122112221221221221211122211112212211221222111111111111111111111111111", "positions_angstrom": [[4.75, 7.036, 8.656], [2.42, 5.132, 5.91], [0.911, 1.338, 6.175], [9.968, 1.146, 5.406], [7.831, 9.051, 10.211], [7.508, 5.762, 9.312], [4.015, 5.354, 6.288], [6.361, 6.863, 8.866], [9.177, 10.267, 5.839], [10.263, 8.494, 9.625], [4.93, 1.356, 11.995], [8.077, 5.046, 8.009], [9.013, 0.774, 16.397], [4.072, 0.64, 10.855], [7.498, 4.52, 10.397], [9.055, 8.045, 10.554], [2.264, 4.92, 10.646], [1.012, 6.204, 8.854], [4.44, 1.021, 9.334], [2.196, 8.486, 9.676], [1.219, 4.71, 9.401], [4.184, 5.686, 7.897], [3.335, 8.287, 10.794], [8.884, 2.545, 8.121], [4.571, 6.675, 5.5], [6.017, 2.934, 6.263], [1.333, 4.062, 6.504], [8.096, 0.117, 10.428], [3.477, 4.776, 13.089], [5.866, 3.704, 13.144], [4.308, 9.538, 10.933], [9.097, 10.41, 7.479], [8.609, 0.254, 14.936], [2.568, 8.235, 5.519], [2.497, 0.952, 11.136], [8.727, 3.839, 7.148], [0.294, 0.888, 12.515], [6.981, 1.058, 9.785], [7.56, 3.459, 6.058], [2.08, 4.713, 12.268], [10.188, 4.301, 6.51], [8.986, 2.638, 11.547], [1.618, 2.688, 5.669], [0.97, 7.788, 8.872], [2.753, 8.069, 12.345], [9.244, 1.409, 12.511], [4.386, 8.223, 7.596], [1.032, 5.688, 13.055], [6.209, 0.022, 7.515], [9.547, 0.64, 9.864], [0.701, 8.116, 7.337], [10.209, 9.089, 5.319], [10.271, 4.278, 10.074], [1.74, 1.611, 12.397], [6.171, 10.5, 5.885], [0.667, 1.459, 7.775], [8.648, 6.599, 10.058], [1.53, 3.186, 12.231], [4.199, 7.078, 10.174], [5.818, 1.536, 5.424], [7.659, 10.104, 5.309], [1.819, 3.884, 8.025], [4.148, 8.184, 5.973], [5.887, 1.155, 8.625], [1.2, 8.951, 6.033], [4.926, 4.071, 5.87], [9.696, 1.158, 8.365], [5.078, 9.391, 5.384], [9.014, 4.915, 12.575], [8.956, 4.191, 11.122], [1.77, 10.483, 6.045], [5.759, 2.565, 7.834], [1.683, 0.506, 16.94], [4.453, 2.369, 22.777], [0.453, 9.373, 21.189], [7.965, 7.701, 15.945], [2.587, 1.358, 13.785], [0.414, 9.449, 18.793], [7.119, 7.619, 21.674], [3.319, 3.322, 15.67], [4.456, 5.868, 22.776], [3.31, 0.62, 23.199], [6.906, 0.646, 19.639], [5.752, 7.618, 23.147], [2.697, 7.683, 15.036], [0.455, 5.871, 21.188], [5.704, 9.372, 21.19], [1.235, 3.067, 17.316], [0.5, 4.119, 23.144], [8.229, 2.369, 21.385], [8.232, 5.87, 21.384], [0.509, 2.392, 19.052], [1.333, 7.639, 19.384], [9.678, 3.897, 18.939], [3.697, 2.225, 18.006], [1.769, 2.087, 15.608], [6.66, 7.635, 19.581], [1.786, 0.588, 19.467], [8.56, 4.12, 23.196], [5.474, 5.912, 19.094], [5.701, 2.371, 21.19], [3.311, 7.62, 23.198], [9.093, 8.974, 18.244], [6.905, 4.198, 19.555], [0.45, 2.368, 21.186], [9.705, 2.368, 22.773], [3.309, 4.12, 23.201], [1.658, 5.751, 17.512], [5.751, 4.118, 23.146], [9.708, 9.369, 22.777], [4.121, 7.443, 19.103], [9.704, 5.868, 22.774], [0.503, 0.621, 23.146], [2.851, 7.41, 17.289], [1.868, 4.12, 21.673], [2.981, 9.37, 21.386], [0.45, 5.7, 19.081], [5.704, 5.869, 21.189], [5.101, 6.944, 13.067], [3.522, 9.337, 17.732], [9.382, 6.193, 17.935], [8.562, 0.622, 23.201], [4.455, 9.37, 22.775], [7.118, 0.62, 21.675], [6.996, 10.418, 14.85], [5.289, 9.125, 19.145], [9.841, 4.703, 14.361], [9.782, 0.816, 19.029], [2.978, 2.37, 21.388], [2.982, 5.869, 21.387], [5.525, 2.328, 19.105], [5.751, 0.621, 23.148], [1.868, 0.619, 21.672], [8.062, 4.172, 17.745], [1.72, 4.11, 19.564], [8.23, 9.37, 21.393], [1.87, 7.62, 21.672], [4.138, 5.853, 17.2], [8.561, 7.617, 23.2], [0.502, 7.621, 23.145], [7.117, 4.12, 21.672], [0.448, 3.155, 14.67], [3.061, 4.146, 17.574], [8.07, 0.276, 18.048], [9.589, 8.009, 12.066], [4.691, 0.755, 16.019], [5.981, 5.41, 15.031], [6.512, 6.712, 16.029], [3.95, 8.026, 13.822], [5.592, 9.764, 15.782], [5.148, 5.221, 13.479], [8.746, 1.614, 14.024], [8.236, 0.253, 12.018], [6.748, 5.768, 17.502], [8.597, 4.352, 15.854], [10.198, 6.577, 15.212], [4.993, 1.869, 14.064], [4.443, 4.154, 19.122], [9.566, 7.449, 16.705], [6.36, 9.708, 17.459], [3.109, 0.542, 18.095], [4.456, 0.488, 19.372], [9.646, 9.583, 14.51], [4.623, 9.587, 14.082], [0.517, 8.034, 13.643], [7.053, 2.376, 17.705], [0.658, 8.323, 16.965], [5.251, 7.96, 15.933]]}, "run_times": ["melt and quench of 2 cells with the learned potential PET-MAD, 64 runs (168 atoms): 2,076 to 5,942 s each on 4 vCPUs (AMD EPYC, Intel Xeon).", "r²SCAN relaxation, 127 runs (168 atoms): 163 to 1,431 s each on 16 vCPUs (AMD EPYC, Intel Xeon).", "HSE06 single point, 4 runs (168 atoms): 518 to 877 s each on 16 vCPUs (AMD EPYC, Intel Xeon)."]}